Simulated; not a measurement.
{"formula": "Y2Ni4RhGe3", "space_group": "P-4m2", "property": "relaxed structure and formation energy", "method": {"name": "r²SCAN", "program": "dft", "known_error": "On alloys and other crystals with few anions or none in our tests, it missed measured formation enthalpies by 0.05 eV per atom and volumes by 1.5% on average. Its competing phases and elements may have used any of our builds. Put on one zero, their energies agreed within 0.13 meV per atom in nine of ten, but about one magnetic run in fifty ended in another state."}, "notes": ["A learned potential took the relaxation's first steps, and DFT finished it. No distortion of lower symmetry was looked for, except any that an order of spins or orbitals brings, so the crystal may be unstable against one.", "The hull is built from a list of measured and predicted phases of these elements, in the same method. Most of those were relaxed by a learned potential and then loosely by DFT, which in a few left the potential's cell as it was.", "In our tests the cohesive energies of 22 transition metals missed by 0.4 eV per atom on average, and a compound carries its elements' errors in proportion.", "The states at the Fermi level are averaged over about 0.1 eV.", "A label such as Ni1 counts that element's sites, in the structure's order.", "The formation energy is relative to hcp Y (ferromagnetic in r²SCAN, unlike the real metal; the moments lower that metal by about 40 meV per Y atom), ferromagnetic fcc Ni, fcc Rh and diamond Ge.", "Our list of phases has no other structure of this formula, so none was compared."], "values": {"formation_energy_eV_per_atom": -0.632, "energy_above_hull_meV_per_atom": 70, "cohesive_energy_eV_per_atom": 5.02, "band_gap_eV": 0.0, "states_at_fermi_level_per_eV_per_atom": 0.79, "unenhanced_sommerfeld_coefficient_mJ_per_K2_per_mol_of_atoms": 1.87, "density_g_per_cm3": 7.75, "volume_Å3_per_atom": 15.71, "magnetic_order": "none", "dimensions_of_bonding": 3, "is_polar": false, "nearest_neighbours_Å": {"Ni–Ge": 2.31, "Ni–Rh": 2.43, "Y–Ni": 3.0}, "neighbours": {"Y": "8 Ni (4 at 3.00 and 4 at 3.20 Å), 6 Ge (4 at 3.06 and 2 at 3.19 Å) and 2 Rh at 3.19 Å [1 more Ge at 3.79 Å]", "Ni1 and Ni2": "4 Ge at 2.36 Å, 4 Ni at 2.80 Å and 4 Y at 3.20 Å", "Ni3": "3 Ge (1 at 2.31 and 2 at 2.43 Å), 2 Rh at 2.43 Å and 4 Y at 3.00 Å", "Rh": "4 Ni at 2.43 Å, 4 Ge at 2.80 Å and 4 Y at 3.19 Å [distorted cuboctahedron]", "Ge1": "4 Ni at 2.43 Å, 4 Rh at 2.80 Å and 4 Y at 3.19 Å [distorted cuboctahedron]", "Ge2": "5 Ni (1 at 2.31 and 4 at 2.36 Å) and 4 Y at 3.06 Å"}, "shortest_distances_of_other_pairs_Å": {"Ge–Ge": 3.8, "Y–Y": 3.96, "Rh–Rh": 3.96}, "lowest_mixture_of_other_formulas": [{"formula": "YNi3Ge2", "space_group": "C2/m", "share_of_atoms": 0.429, "formation_energy_eV_per_atom": -0.621, "structure_is_from": "Alexandria"}, {"formula": "Y4Rh7Ge6", "space_group": "Im-3m", "share_of_atoms": 0.243, "formation_energy_eV_per_atom": -1.001, "structure_is_by_analogy": true}, {"formula": "YNi4Ge", "space_group": "Cmmm", "share_of_atoms": 0.229, "formation_energy_eV_per_atom": -0.48, "structure_is_by_analogy": true}, {"formula": "YNiGe", "space_group": "Pnma", "share_of_atoms": 0.1, "formation_energy_eV_per_atom": -0.831, "structure_is_from": "the Materials Project"}], "energy_above_that_mixture_meV_per_atom": 70}, "structure": {"cell": {"a": 3.96, "c": 10.017}, "sites": [["Y", "2g", 0, 0.5, 0.2506], ["Ni", "1a", 0, 0, 0], ["Ni", "1b", 0.5, 0.5, 0], ["Ni", "2g", 0, 0.5, 0.6412], ["Rh", "1c", 0.5, 0.5, 0.5], ["Ge", "1d", 0, 0, 0.5], ["Ge", "2g", 0, 0.5, 0.8721]], "relaxed_in": "r²SCAN", "before_relaxation": {"source": "a calculated one from the Alexandria database", "space_group": "P-4m2", "cell": {"a": 3.993, "c": 10.123}, "sites": [["Y", "2g", 0, 0.5, 0.2497], ["Ni", "1a", 0, 0, 0], ["Ni", "1b", 0.5, 0.5, 0], ["Ni", "2g", 0, 0.5, 0.642], ["Rh", "1c", 0.5, 0.5, 0.5], ["Ge", "1d", 0, 0, 0.5], ["Ge", "2g", 0, 0.5, 0.8722]]}}, "notes_on_the_results": {"notes": ["No lower state came from starting with parallel or opposed spins."]}, "run_times": {"relaxation_and_ground_state": ["The learned potential PET-OMat, first guess at the structure, which DFT may not use (10 atoms): 9 s on 4 vCPUs (Intel Xeon).", "r²SCAN single point, 10 runs: from 9 s (10 atoms, 196 k-points, light settings) to 71 s (20 atoms, 100 k-points, spin-polarised, light settings) on 4 vCPUs, summing to 5.3 min.", "r²SCAN single point (20 atoms, 128 k-points, spin-polarised, light settings): 31 s on 16 vCPUs (AMD EPYC).", "r²SCAN relaxation (10 atoms, 256 k-points, 5 steps): 13 s on 16 vCPUs (AMD EPYC).", "r²SCAN single point with band energies (10 atoms, 294 k-points, bands at 149 k-points): 12 s on 16 vCPUs (AMD EPYC).", "Together these used 37 vCPU-minutes."]}}